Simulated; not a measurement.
{"formula": "Sn7TeBr12", "space_group": "R-3", "property": "orbital make-up of the electronic states", "method": {"name": "r²SCAN+rVV10, with Löwdin's projections of the states", "program": "our DFT code", "known_error": "In our tests on 61 crystals, our DFT code and VASP agreed within 0.05 eV on a centre and 1 point on a share nine times in ten, but another choice of orbitals often changes a share by 10 to 60% of itself, and typically moves a centre by 0.1 eV, or by 0.3 for an early metal's d and 0.7 for a metal's p."}, "notes": ["Our DFT code projects the states on free atoms' orbitals, made orthogonal by Löwdin's method, and our own script averages over energy, so counts and shares are approximate.", "A shell's centre is the mean energy of the middle 80% of its filled states, over all its element's atoms, and its marks are the means around their 10% and 90% points. Its count includes its share of the bonds, so a formally empty shell has one too.", "Energies are from the valence-band top, and states are counted down to −17 eV. A shell may have gaps between its marks, so its centre is a mean and needn't be a level. Weight in a distant band can pull a mark far out, and the centre too.", "The shares of the highest filled and the lowest empty state are means over any states that are degenerate with them. Those within 0.3 eV can differ, since a flatter band nearby can outweigh that state.", "The rest of the states lies in shells that aren't named, such as most elements' outer s, or in no orbital, as between the atoms.", "These states are calculated without spin–orbit coupling, which would split Br 4p, Sn 5p and Te 5p.", "The remaining notes are on the crystal's structure and ground state.", "The gap of a halide in r²SCAN+rVV10 is typically 25 to 35% too narrow, by our tests.", "With spin–orbit coupling a gap in r²SCAN+rVV10 is usually too narrow, so it needn't be nearer the real one than the gap without."], "values": {"filled_shells": {"Sn 5s": {"electrons_per_atom": 1.9, "centre_eV": -5.44, "lower_mark_eV": -7.8, "upper_mark_eV": -0.6}, "Sn 5p": {"electrons_per_atom": 1.5, "centre_eV": null, "lower_mark_eV": null, "upper_mark_eV": -1.8}, "Te 5s": {"electrons_per_atom": 1.7, "centre_eV": -10.97, "lower_mark_eV": -11.2, "upper_mark_eV": -7.5}, "Te 5p": {"electrons_per_atom": 4.4, "centre_eV": -2.3, "lower_mark_eV": -6.1, "upper_mark_eV": -0.4}, "Br 4p": {"electrons_per_atom": 5.3, "centre_eV": -2.76, "lower_mark_eV": -4.7, "upper_mark_eV": -1.3}}, "shares_within_0.3_eV_of_the_valence_band_top_percent": {"Br 4p": 45, "Sn 5s": 31, "Te 5p": 17, "Sn 5p": 6, "the rest": 2}, "shares_within_0.3_eV_of_the_conduction_band_bottom_percent": {"Sn 5p": 80, "Br 4p": 8, "Te 5s": 2, "Sn 5s": 1, "the rest": 9}, "shares_of_the_highest_filled_state_percent": {"Br 4p": 41, "Sn 5s": 31, "Te 5p": 20, "Sn 5p": 6, "the rest": 3}, "shares_of_the_lowest_empty_state_percent": {"Sn 5p": 76, "Te 5s": 11, "Br 4p": 4, "the rest": 9}}, "structure": {"cell": {"a": 15.578, "c": 10.427}, "sites": [["Sn", "3a", 0, 0, 0], ["Sn", "18f", 0.0531, 0.1843, 0.3247], ["Te", "3b", 0, 0, 0.5], ["Br", "18f", 0.0376, 0.173, 0.8364], ["Br", "18f", 0.0401, 0.5952, 0.1504]], "relaxed_in": "r²SCAN+rVV10", "starting_structure": "a calculated one from the Alexandria database"}, "ground_state": {"method": "r²SCAN+rVV10", "program": "our DFT code", "energy_above_hull_meV_per_atom": 63, "magnetic_order": "none"}, "notes_on_the_results": {"notes": ["Part of Sn 5p lies far down, among the s bands, which pull its lower mark down to −13.9 eV, and can pull its centre too, which comes out at −4.43 eV, so neither is given as a value."]}, "run_times": {"this_property": ["Our DFT code, r²SCAN+rVV10 single point with density of states (20 atoms, 3×3×3 k-mesh, 7×7×7 k-mesh for the density of states): 94 s on 16 vCPUs (Intel Xeon)."]}}